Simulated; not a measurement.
{"series": "on hydroxylated α-Al₂O₃(0001), with 15.3 bridging OH per nm²: ZrL₄ binds at O–H and loses L as HL", "what_changes": "the ligand L", "about": "These values are gathered from the members' own records, and the series may have further members that aren't given here. A pair of members is compared in the methods that have both. The methods disagree on it if two put it in opposite orders, each by more than any stated margin, and it's otherwise too close to tell if one is within that margin. Signs are counted likewise. A percentage is null where the mean size is within the margin. Agreement between methods doesn't show that they're right.", "quantities": [{"quantity": "the largest rise on the whole way from the reactants to the products, any desorption included, in eV", "methods_and_checks": ["Plane-wave PAW DFT on slabs in VASP 6.6.1, with no zero-point terms. A learned potential proposed the structures, r²SCAN+rVV10 converged them, and any other method is a single point on those. This sort of step missed our check against measurements. Against 4 measured apparent activation energies, of silanes with silica's OH and of water with Al–CH₃, with zero-point terms added, r²SCAN+rVV10 was off by 0.27 eV on average (31% of their mean size), and too low in 2. On the same structures the error was 0.26 eV (30%) in HSE06-D3(BJ), 0.28 eV (33%) in rev-vdW-DF2, 0.48 eV (56%) in RPBE. Of 5 differences over 0.3 eV between those cases, r²SCAN+rVV10 had the right sign in 3, and was off by 0.45 eV (55%) on average. One reference was measured in supercritical CO₂, and one is our slope through two measured rates. No barrier of a metal precursor, or on a nitride, was checked. As a rough test of energies, one molecule's ligand exchanges in r²SCAN+rVV10 released this share of a whole cycle's measured heat, which includes the film's condensation: 72% for Al₂O₃. These checks, and any counts of repeated searches, are from calculations in our DFT code, another code. On our DFT code's structures for 81 cases, VASP's barriers and energies differed from that code's by a mean 0.016 eV in r²SCAN+rVV10 (1.4% of their mean size), by 0.009 eV or less in HSE06-D3(BJ) and RPBE (under 1%), and by 0.031 eV in rev-vdW-DF2 (3%). In the 38 quickest of 64 cases that were repeated whole, r²SCAN+rVV10's values differed by a median 0.013 eV (1%). But three of those searches ended with another path or site, and had values up to fourfold, or 1.5 eV, apart. RPBE has no dispersion term, so can put a state that dispersion binds, as it does a large adsorbed molecule, far too high. The methods' agreement is therefore also counted without it."], "members": [{"member": "Br", "note": "No saddle was found. Its own record lists a doubt. Its path starts with one bond already parted, for which no saddle was located. Its path starts with a bond already parted, so its barrier may be only a later part's. Its largest rise ends at a product far above its lowest.", "r²SCAN+rVV10": 1.44, "HSE06-D3(BJ)": 1.5, "rev-vdW-DF2": 1.33, "RPBE": 0.53}, {"member": "I", "note": "Its value was withheld."}, {"member": "OMe (monomer)", "r²SCAN+rVV10": 0.86, "HSE06-D3(BJ)": 0.69, "rev-vdW-DF2": 0.74, "RPBE": 0.62}], "agreement": {"margin": 0.03, "all methods but RPBE": {"on_each_member's_sign": {"agree": 2, "disagree": 0}, "on_each_pair's_order": {"agree": 1, "disagree": 0}}, "all methods": {"on_each_member's_sign": {"agree": 2, "disagree": 0}, "on_each_pair's_order": {"agree": 0, "disagree": 1}}, "HSE06-D3(BJ) against r²SCAN+rVV10": {"on_each_member's_sign": {"agree": 2, "disagree": 0}, "on_each_pair's_order": {"agree": 1, "disagree": 0}, "mean_difference": -0.055, "mean_absolute_difference_as_percent_of_the_mean_size": 10.0, "mean_absolute_difference_in_changes_between_members_as_percent_of_their_mean_size": 39.7}, "rev-vdW-DF2 against r²SCAN+rVV10": {"on_each_member's_sign": {"agree": 2, "disagree": 0}, "on_each_pair's_order": {"agree": 1, "disagree": 0}, "mean_difference": -0.115, "mean_absolute_difference_as_percent_of_the_mean_size": 10.0, "mean_absolute_difference_in_changes_between_members_as_percent_of_their_mean_size": 1.7}, "RPBE against r²SCAN+rVV10": {"on_each_member's_sign": {"agree": 2, "disagree": 0}, "on_each_pair's_order": {"agree": 0, "disagree": 1}, "mean_difference": -0.575, "mean_absolute_difference_as_percent_of_the_mean_size": 50.0, "mean_absolute_difference_in_changes_between_members_as_percent_of_their_mean_size": 115.5}}}, {"quantity": "the adsorption energy, in eV", "methods_and_checks": ["Plane-wave PAW DFT on slabs in VASP 6.6.1, with no zero-point terms. A learned potential proposed the structures, r²SCAN+rVV10 converged them, and any other method is a single point on those. This sort of step missed our check against measurements. Against 4 measured apparent activation energies, of silanes with silica's OH and of water with Al–CH₃, with zero-point terms added, r²SCAN+rVV10 was off by 0.27 eV on average (31% of their mean size), and too low in 2. On the same structures the error was 0.26 eV (30%) in HSE06-D3(BJ), 0.28 eV (33%) in rev-vdW-DF2, 0.48 eV (56%) in RPBE. Of 5 differences over 0.3 eV between those cases, r²SCAN+rVV10 had the right sign in 3, and was off by 0.45 eV (55%) on average. One reference was measured in supercritical CO₂, and one is our slope through two measured rates. No barrier of a metal precursor, or on a nitride, was checked. As a rough test of energies, one molecule's ligand exchanges in r²SCAN+rVV10 released this share of a whole cycle's measured heat, which includes the film's condensation: 72% for Al₂O₃. These checks, and any counts of repeated searches, are from calculations in our DFT code, another code. On our DFT code's structures for 81 cases, VASP's barriers and energies differed from that code's by a mean 0.016 eV in r²SCAN+rVV10 (1.4% of their mean size), by 0.009 eV or less in HSE06-D3(BJ) and RPBE (under 1%), and by 0.031 eV in rev-vdW-DF2 (3%). In the 38 quickest of 64 cases that were repeated whole, r²SCAN+rVV10's values differed by a median 0.013 eV (1%). But three of those searches ended with another path or site, and had values up to fourfold, or 1.5 eV, apart. RPBE has no dispersion term, so can put a state that dispersion binds, as it does a large adsorbed molecule, far too high. The methods' agreement is therefore also counted without it."], "members": [{"member": "Br", "note": "Its own record lists a doubt. Its path starts with one bond already parted, for which no saddle was located. Its path starts with a bond already parted, so its barrier may be only a later part's. Its largest rise ends at a product far above its lowest.", "r²SCAN+rVV10": -2.76, "HSE06-D3(BJ)": -3.19, "rev-vdW-DF2": -2.56, "RPBE": -0.59}, {"member": "I", "note": "Its own record lists a doubt.", "r²SCAN+rVV10": -2.79, "HSE06-D3(BJ)": -3.46, "rev-vdW-DF2": -2.65, "RPBE": -0.51}, {"member": "OMe (monomer)", "r²SCAN+rVV10": -2.08, "HSE06-D3(BJ)": -2.03, "rev-vdW-DF2": -1.79, "RPBE": 0.28}], "agreement": {"margin": 0.03, "all methods but RPBE": {"on_each_member's_sign": {"agree": 3, "disagree": 0}, "on_each_pair's_order": {"agree": 2, "disagree": 0, "too_close_to_tell": 1}}, "all methods": {"on_each_member's_sign": {"agree": 2, "disagree": 1}, "on_each_pair's_order": {"agree": 2, "disagree": 1}}, "HSE06-D3(BJ) against r²SCAN+rVV10": {"on_each_member's_sign": {"agree": 3, "disagree": 0}, "on_each_pair's_order": {"agree": 2, "disagree": 0, "too_close_to_tell": 1}, "mean_difference": -0.35, "mean_absolute_difference_as_percent_of_the_mean_size": 15.1, "mean_absolute_difference_in_changes_between_members_as_percent_of_their_mean_size": 101.4}, "rev-vdW-DF2 against r²SCAN+rVV10": {"on_each_member's_sign": {"agree": 3, "disagree": 0}, "on_each_pair's_order": {"agree": 2, "disagree": 0, "too_close_to_tell": 1}, "mean_difference": 0.21, "mean_absolute_difference_as_percent_of_the_mean_size": 8.3, "mean_absolute_difference_in_changes_between_members_as_percent_of_their_mean_size": 21.1}, "RPBE against r²SCAN+rVV10": {"on_each_member's_sign": {"agree": 2, "disagree": 1}, "on_each_pair's_order": {"agree": 2, "disagree": 0, "too_close_to_tell": 1}, "mean_difference": 2.27, "mean_absolute_difference_as_percent_of_the_mean_size": 89.3, "mean_absolute_difference_in_changes_between_members_as_percent_of_their_mean_size": 26.8}}}, {"quantity": "the reaction energy, in eV", "methods_and_checks": ["Plane-wave PAW DFT on slabs in VASP 6.6.1, with no zero-point terms. A learned potential proposed the structures, r²SCAN+rVV10 converged them, and any other method is a single point on those. This sort of step missed our check against measurements. Against 4 measured apparent activation energies, of silanes with silica's OH and of water with Al–CH₃, with zero-point terms added, r²SCAN+rVV10 was off by 0.27 eV on average (31% of their mean size), and too low in 2. On the same structures the error was 0.26 eV (30%) in HSE06-D3(BJ), 0.28 eV (33%) in rev-vdW-DF2, 0.48 eV (56%) in RPBE. Of 5 differences over 0.3 eV between those cases, r²SCAN+rVV10 had the right sign in 3, and was off by 0.45 eV (55%) on average. One reference was measured in supercritical CO₂, and one is our slope through two measured rates. No barrier of a metal precursor, or on a nitride, was checked. As a rough test of energies, one molecule's ligand exchanges in r²SCAN+rVV10 released this share of a whole cycle's measured heat, which includes the film's condensation: 72% for Al₂O₃. These checks, and any counts of repeated searches, are from calculations in our DFT code, another code. On our DFT code's structures for 81 cases, VASP's barriers and energies differed from that code's by a mean 0.016 eV in r²SCAN+rVV10 (1.4% of their mean size), by 0.009 eV or less in HSE06-D3(BJ) and RPBE (under 1%), and by 0.031 eV in rev-vdW-DF2 (3%). In the 38 quickest of 64 cases that were repeated whole, r²SCAN+rVV10's values differed by a median 0.013 eV (1%). But three of those searches ended with another path or site, and had values up to fourfold, or 1.5 eV, apart. RPBE has no dispersion term, so can put a state that dispersion binds, as it does a large adsorbed molecule, far too high. The methods' agreement is therefore also counted without it."], "members": [{"member": "Br", "note": "Its own record lists a doubt. Its path starts with a bond already parted, so its barrier may be only a later part's. Its largest rise ends at a product far above its lowest.", "r²SCAN+rVV10": -1.83, "HSE06-D3(BJ)": -2.2, "rev-vdW-DF2": -1.7, "RPBE": -0.49}, {"member": "I", "note": "Its own record lists a doubt.", "r²SCAN+rVV10": -1.99, "HSE06-D3(BJ)": -2.47, "rev-vdW-DF2": -1.87, "RPBE": -0.51}, {"member": "OMe (monomer)", "r²SCAN+rVV10": -1.57, "HSE06-D3(BJ)": -1.71, "rev-vdW-DF2": -1.4, "RPBE": -0.08}], "agreement": {"margin": 0.03, "all methods but RPBE": {"on_each_member's_sign": {"agree": 3, "disagree": 0}, "on_each_pair's_order": {"agree": 3, "disagree": 0}}, "all methods": {"on_each_member's_sign": {"agree": 3, "disagree": 0}, "on_each_pair's_order": {"agree": 2, "disagree": 0, "too_close_to_tell": 1}}, "HSE06-D3(BJ) against r²SCAN+rVV10": {"on_each_member's_sign": {"agree": 3, "disagree": 0}, "on_each_pair's_order": {"agree": 3, "disagree": 0}, "mean_difference": -0.33, "mean_absolute_difference_as_percent_of_the_mean_size": 18.4, "mean_absolute_difference_in_changes_between_members_as_percent_of_their_mean_size": 81.0}, "rev-vdW-DF2 against r²SCAN+rVV10": {"on_each_member's_sign": {"agree": 3, "disagree": 0}, "on_each_pair's_order": {"agree": 3, "disagree": 0}, "mean_difference": 0.14, "mean_absolute_difference_as_percent_of_the_mean_size": 7.8, "mean_absolute_difference_in_changes_between_members_as_percent_of_their_mean_size": 11.9}, "RPBE against r²SCAN+rVV10": {"on_each_member's_sign": {"agree": 3, "disagree": 0}, "on_each_pair's_order": {"agree": 2, "disagree": 0, "too_close_to_tell": 1}, "mean_difference": 1.44, "mean_absolute_difference_as_percent_of_the_mean_size": 80.0, "mean_absolute_difference_in_changes_between_members_as_percent_of_their_mean_size": 35.7}}}]}